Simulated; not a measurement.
{"formula": "BaSrCa2S4", "space_group": "Imma", "property": "Bader charges", "method": {"name": "r²SCAN+rVV10, with Bader's analysis of the density", "program": "our DFT code", "known_error": "In our tests on over 100 crystals, our DFT code's and VASP's mean charges of an element differed by 0.01 e in the median, and by about 0.3 e at most, in perchlorates, where our DFT code's match a calculation with all the electrons."}, "notes": ["A Bader charge is not an oxidation state: in a salt it's usually smaller, and in an alloy it also counts how the atoms share the space.", "Our own script averages the atoms' charges, and gives any maximum of the density on a bond between two like atoms of a non-metal or metalloid to those atoms.", "The remaining notes are on the crystal's structure and ground state.", "The gap in r²SCAN+rVV10 is typically 20 to 30% too narrow, by our tests."], "structure": {"cell": {"a": 8.392, "b": 8.426, "c": 11.894}, "sites": [["Ba", "4c", 0.25, 0.25, 0.25], ["Sr", "4a", 0, 0, 0], ["Ca", "4b", 0, 0, 0.5], ["Ca", "4d", 0.25, 0.25, 0.75], ["S", "8h", 0, 0.019, 0.7455], ["S", "8i", 0.2414, 0.25, 0.5092]], "relaxed_in": "r²SCAN+rVV10", "starting_structure": "a calculated one from the Alexandria database"}, "values": {"mean_charges_e": {"Ba": 1.42, "Sr": 1.52, "Ca": 1.53, "S": -1.5}, "mean_basin_volumes_Å3": {"Ba": 25.6, "Sr": 19.1, "Ca": 13.8, "S": 34.5}}, "ground_state": {"method": "r²SCAN+rVV10", "program": "our DFT code", "energy_above_hull_meV_per_atom": 42, "magnetic_order": "none"}, "run_times": {"this_property": ["Our DFT code, r²SCAN+rVV10 single point with Bader charges (16 atoms, 5×5×5 k-mesh): 16 s on 16 vCPUs (AMD EPYC)."]}}